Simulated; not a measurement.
{"formula": "Na4PbSi2Te6", "space_group": "C2", "property": "refractive index and optical absorption", "method": {"name": "r²SCAN+rVV10 by independent particles, moved to HSE06's gap, without excitons, local fields, phonons or spin–orbit coupling", "program": "dft", "known_error": "In our tests on 54 crystals with direct gaps over 1.2 eV, it missed the refractive index measured below the gap by 3% on average, while Abbe numbers were about a quarter too high, and absorption near the edge was often only half the measured."}, "notes": ["If p, d or f levels of Pb and Te form a band edge, spin–orbit coupling mixes them, which can brighten a weak or forbidden transition, though not one that parity forbids, and can shrink the spread between polarisations.", "The onsets share the error of HSE06's gap. In our tests on 56 compounds of Tl, Pb or Bi, HSE06 without spin–orbit coupling missed the measured gap by 0.5 eV on average, and was usually too wide.", "Coordinates of k are in the reciprocal axes of the conventional cell.", "The remaining notes are on the crystal's structure and ground state.", "Without spin–orbit coupling, the gap in r²SCAN+rVV10 of a compound of Pb, Bi or Po can be far wider than the real one, as it is in PbTe and Bi₂Te₃.", "With spin–orbit coupling a gap in r²SCAN+rVV10 is usually too narrow, so it needn't be nearer the real one than the gap without."], "caution": "Some of these results are doubtful; see the notes after them.", "structure": {"cell": {"a": 7.589, "b": 13.13, "c": 8.365, "beta": 107.63}, "sites": [["Na", "2a", 0, 0, 0], ["Na", "2a", 0, 0.3248, 0], ["Na", "2a", 0, 0.6605, 0], ["Na", "2b", 0, 0.4945, 0.5], ["Pb", "2b", 0, 0.1623, 0.5], ["Si", "4c", 0.0482, 0.8285, 0.6473], ["Te", "4c", 0.2344, 0.8297, 0.2562], ["Te", "4c", 0.2359, 0.6696, 0.7431], ["Te", "4c", 0.2411, 0.9852, 0.746]], "relaxed_in": "r²SCAN+rVV10", "starting_structure": "a guess, made by putting other elements into another crystal's structure, and relaxing or resizing it with learned potentials"}, "values": {"refractive_index_at_long_wavelengths": 2.71, "electronic_permittivity": 7.36, "refractive_index_at_589_nm": 3.08, "refractive_index_at_589_nm_by_polarisation": {"perpendicular to the ab plane": 2.89, "along b": 3.17, "along a": 3.18}, "birefringence_at_long_wavelengths": 0.219, "birefringence_at_589_nm": 0.293, "abbe_number": null, "onset_of_direct_absorption_at_1_per_μm_eV": 2.46, "onset_above_band_gap_eV": 0.37, "onset_of_direct_absorption_at_10_per_μm_eV": 2.83, "direct_absorption_at_589_nm_per_μm": 0, "efficiency_of_an_ideal_solar_cell_0.5_μm_thick_by_direct_absorption_percent": 11.1}, "ground_state": {"method": "r²SCAN+rVV10", "program": "dft", "energy_above_hull_meV_per_atom": 0, "magnetic_order": "none"}, "notes_on_the_results": {"notes": ["Every transition is moved up by 0.29 eV, which makes the least direct gap 2.38 eV, as in HSE06. The band gap in HSE06 is 2.08 eV, and without phonons nothing is absorbed between the two.", "The transition across r²SCAN+rVV10's least direct gap, at the zone-boundary point k = (0, 0, 0.5), is weak: its Kane energy 2|p|²/m is 0.91 eV, as a mean over polarisations. The first transition at that point whose mean Kane energy is 1 eV or more lies 0.40 eV higher.", "Some polarisation reaches 1 per μm at 2.39 eV, and at 2.58 eV all of them do, a spread of 0.19 eV. The first polarisation lies at 28° from c and the last at 21° from a, 79° apart.", "Up to 9 eV, the mean ε₂, smoothed by 0.1 eV, has a peak of 13 at 4.2 eV.", "The mean index rises by 0.4560 from 656 to 486 nm, for an Abbe number of 4.6, which doesn't count, since the crystal absorbs at or near those wavelengths.", "Sunlight (AM1.5G) offers 12.8 mA/cm² above the band gap of 2.08 eV, of which a film 500 nm thick on a mirror, with no reflection at its front, absorbs 6.8 by direct transitions. With only the radiative loss of a perfect absorber with that gap, a film's efficiency would be 11.1%.", "Spin–orbit coupling, which is left out, narrows the least direct gap by 0.25 eV, and may move the onsets by as much. A solar cell's efficiency could be far from this one."]}, "run_times": {"this_property": ["HSE06 single point with band energies (13 atoms, 3×3×3 k-mesh, bands at 9 k-points): 49 s on 16 vCPUs (Intel Xeon).", "r²SCAN+rVV10 single point with independent-particle optics (13 atoms, 45 k-points, 147 bands, k·p interpolation between the k-points): 2.4 min on 4 vCPUs (Intel Xeon).", "r²SCAN+rVV10 single point with independent-particle optics (13 atoms, 45 k-points, 1 k-point for the optics, 25 empty bands): 69 s on 4 vCPUs (Intel Xeon).", "Together these used 27 vCPU-minutes."]}}